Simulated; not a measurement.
{"subject": "Diffusion of the Ni vacancy along the coincidence interface of Pnma NiSi(010) with two sheets of graphene", "series": ["Vacancies, alone or with a guest, diffusing along the coincidence interface of Pnma NiSi(010) with two sheets of graphene, in which the moving element changes", "Diffusion of the Ni vacancy along interfaces of NiSi (MnP type), in which the liner or cap changes"], "method": "Plane-wave PAW r²SCAN+rVV10, at a cutoff of 480 eV, with no spin–orbit coupling, zero-point energy, tunnelling or entropy. The periodic cell has 214 sites and one defect, 7.5 Å from its images. Its size is fixed, as are the atoms at its second interface, 15.1 Å away through the NiSi and 6.9 Å on the other side. The sheets were kept from sliding as a whole. The perfect crystal's cell has 96 sites, and meshes that are about as dense. A learned potential proposed the defect's forms and the hops between them, some of several atoms at once, from 4.5 Å into the NiSi, where heights are negative, to 1.0 Å beyond the interface. An optimiser of ours then relaxed on r²SCAN+rVV10's forces the forms that might be lowest, and the forms and saddles of the lowest routes, aiming at 0.03 eV/Å, on 3 k-points and with a Gaussian smearing of 0.25 eV. Those runs had no spin. For some lesser hop it found only a path that stays under the route's top, and no saddle. Hops in which atoms pass from site to site in a ring round the cell, or that take an antisite about half its width from the rest of the defect, were left out. Each relaxed hop was traced from end to end, in steps that move no atom by more than about 1 Å, so a short one may have no points but its ends and its top. No frequencies were calculated. Each energy is a single point on 24 k-points, with a search for lower electronic states, extrapolated from a smearing of 0.15 eV. There the program solves a few k-points and interpolates to the rest, and the search's trials take a coarser mesh. The other methods are such single points on r²SCAN+rVV10's deciding structures, on 24 k-points, scaled to their own volume of NiSi: rev-vdW-DF2 (390 eV, lengths × 1.009) and RPBE+D4 (390 eV, lengths × 0.9953). Lengths, charges and moments are r²SCAN+rVV10's. A route is a chain of hops that carries the defect on without end, at least partly along the named direction, and its migration barrier is its highest point over that defect's lowest form. Either element could hop into the vacancy, making antisites near it (up to three in the search's starts), so the defect is any such group that lacks one Ni atom, and it travels whole. Routes that need a second vacancy are left out. The clean interface has the crystal's composition, and a strongly bound defect may mean that a real one doesn't. Each migration barrier counts from the lowest state in its own cell, so where the interface binds the mover it can have a higher one than the crystal and still carry more.", "known_errors": "In random cases without a gap, a second search, twice as hard and on another potential, changed the easiest direction's value by 0.03 eV on average (2% of the mean value), and by over 0.1 eV in 4 of 32, and the other direction's by 0.02 eV on average (1% of the mean value), and by over 0.1 eV in 3 of 32. In tests, mostly of metals' grain boundaries, a new search in a cell of about twice the area changed the easiest direction's value by 0.15 eV on average (8% of the mean value), and by over 0.1 eV in 7 of 12, and the other direction's by 0.13 eV on average (6% of the mean value), and by over 0.1 eV in 3 of 11. One ordered boundary or interface at 0 K isn't a real one, which is more disordered and has many routes. ", "lab_check": "This sort missed its lab check, of activation energies along wires' interfaces. Differences between liners or caps were off by 0.39 eV, or 128% of their measured size. Real liners and caps are often amorphous, and ours are crystals.", "clean_interface": {"method": "r²SCAN+rVV10", "surface_cells_of_wire_and_partner": [4, 21], "angle_between_their_shortest_lattice_vectors_deg": 12.6, "wire_strain_percent": 0, "partner_principal_strains_percent": [2.4, 1.0], "wire_thickness_A": 15.1, "partner_thickness_A": 6.9, "wire_atoms_in_a_full_layer": 16, "wire_atoms_added_at_the_interface": 2, "wires_outer_layers": [{"atoms": 18, "spacing_from_the_partners_first_layer_A": 3.51}], "pairs_across_the_interface": {"Ni-C": {"shortest_A": 3.1}, "Si-C": {"shortest_A": 3.19}}, "work_of_separation_J_m2": 0.41, "parted_face": "The faces keep the interface's own arrangement or number of atoms, so they aren't both perfect.", "work_of_adhesion_against_a_perfect_face_J_m2": 0.42, "work_of_parting_one_layer_within_the_wire_J_m2": 3.27, "found_by": "learned potentials' searches over translations and the number of the wire's formula units, with the lowest forms relaxed in r²SCAN+rVV10. The orientation and termination were chosen, and the interface was kept sharp."}, "doubts": ["Some of these results are doubtful; see the notes after them."], "in_the_perfect_crystal": [{"defect": "the Ni vacancy", "searched": {"PET-MAD": {"starts": 283, "forms": 158, "paths": 49}, "r²SCAN+rVV10": {"forms": 8, "paths": 1, "further_tops_looked_at": 2}}, "forms": [{"form": "A", "emptiest_Ni_site_before_it_was_emptied": {"neighbours_A": {"Si": [2.26, 2.3, 2.3, 2.36, 2.38, 2.38], "Ni": [2.64, 2.64, 2.68, 2.68]}, "next_atom_beyond_those_A": 3.34, "Voronoi_volume_A3": 11.4}, "nearest_atom_to_that_site_now_A": 2.09, "over_the_lowest_form_eV": {"r²SCAN+rVV10": 0.0}}, {"form": "B", "antisites": ["Si on Ni, 2.4 Å from the empty site"], "element_of_the_empty_site": "Si", "emptiest_Si_site_before_it_was_emptied": {"neighbours_A": {"Ni": [2.26, 2.3, 2.3, 2.36, 2.38, 2.38], "Si": [2.64, 2.64]}, "next_atom_beyond_those_A": 3.15, "Voronoi_volume_A3": 12.3}, "nearest_atom_to_that_site_now_A": 2.15, "over_the_lowest_form_eV": {"r²SCAN+rVV10": 1.75}}, {"form": "C", "antisites": ["Si on Ni, 2.3 Å from the empty site"], "element_of_the_empty_site": "Si", "emptiest_Si_site_before_it_was_emptied": {"neighbours_A": {"Ni": [2.26, 2.3, 2.3, 2.36, 2.38, 2.38], "Si": [2.64, 2.64]}, "next_atom_beyond_those_A": 3.15, "Voronoi_volume_A3": 12.3}, "nearest_atom_to_that_site_now_A": 2.23, "over_the_lowest_form_eV": {"r²SCAN+rVV10": 1.83}}, {"form": "D", "antisites": ["Si on Ni, 4.4 Å from the empty site"], "element_of_the_empty_site": "Si", "emptiest_Si_site_before_it_was_emptied": {"neighbours_A": {"Ni": [2.26, 2.3, 2.3, 2.36, 2.38, 2.38], "Si": [2.64, 2.64]}, "next_atom_beyond_those_A": 3.15, "Voronoi_volume_A3": 12.3}, "nearest_atom_to_that_site_now_A": 2.23, "over_the_lowest_form_eV": {"r²SCAN+rVV10": 2.31}}, {"form": "E", "antisites": ["Si on Ni, 3.9 Å from the empty site"], "element_of_the_empty_site": "Si", "emptiest_Si_site_before_it_was_emptied": {"neighbours_A": {"Ni": [2.26, 2.3, 2.3, 2.36, 2.38, 2.38], "Si": [2.64, 2.64]}, "next_atom_beyond_those_A": 3.15, "Voronoi_volume_A3": 12.3}, "nearest_atom_to_that_site_now_A": 2.25, "over_the_lowest_form_eV": {"r²SCAN+rVV10": 2.32}}, {"form": "F", "antisites": ["Si on Ni, 3.5 Å from the empty site"], "element_of_the_empty_site": "Si", "emptiest_Si_site_before_it_was_emptied": {"neighbours_A": {"Ni": [2.26, 2.3, 2.3, 2.36, 2.38, 2.38], "Si": [2.64, 2.64]}, "next_atom_beyond_those_A": 3.15, "Voronoi_volume_A3": 12.3}, "nearest_atom_to_that_site_now_A": 2.24, "over_the_lowest_form_eV": {"r²SCAN+rVV10": 2.33}}, {"form": "G", "antisites": ["Si on Ni, 3.7 Å from the empty site"], "element_of_the_empty_site": "Si", "emptiest_Si_site_before_it_was_emptied": {"neighbours_A": {"Ni": [2.26, 2.3, 2.3, 2.36, 2.38, 2.38], "Si": [2.64, 2.64]}, "next_atom_beyond_those_A": 3.15, "Voronoi_volume_A3": 12.3}, "nearest_atom_to_that_site_now_A": 2.22, "over_the_lowest_form_eV": {"r²SCAN+rVV10": 2.35}}, {"form": "H", "antisites": ["Si on Ni, 4.7 Å from the empty site"], "element_of_the_empty_site": "Si", "emptiest_Si_site_before_it_was_emptied": {"neighbours_A": {"Ni": [2.26, 2.3, 2.3, 2.36, 2.38, 2.38], "Si": [2.64, 2.64]}, "next_atom_beyond_those_A": 3.15, "Voronoi_volume_A3": 12.3}, "nearest_atom_to_that_site_now_A": 2.23, "over_the_lowest_form_eV": {"r²SCAN+rVV10": 2.37}}], "main_hops": [{"hop": 1, "between_forms": ["A", "A"], "atoms_that_move_A": [["Ni", 2.73]], "Ni_at_the_top": {"neighbours_A": {"Si": [2.12, 2.21, 2.25]}, "next_atom_beyond_those_A": 2.5, "Voronoi_volume_A3": 13.6, "Bader_charge_e": -0.44}, "top_over_its_two_ends_eV": {"r²SCAN+rVV10": [2.14, 2.14]}, "top_over_the_lowest_form_eV": {"r²SCAN+rVV10": 2.14}}], "lowest_route_in_any_direction": {"hops_in_a_repeat": 2, "repeat_A": 3.34, "highest_hop": 1, "migration_barrier_eV": {"r²SCAN+rVV10": 2.14, "rev-vdW-DF2": 1.91, "RPBE+D4": 1.91}}}], "at_the_interface": [{"defect": "the Ni vacancy", "searched": {"PET-MAD": {"starts": 800, "forms": 335, "paths": 761}, "r²SCAN+rVV10": {"forms": 26, "paths": 16, "further_tops_looked_at": 31}}, "forms": [{"form": "A", "emptiest_Ni_site_before_it_was_emptied": {"height_A": -1.37, "neighbours_A": {"Si": [2.17, 2.17, 2.33], "Ni": [2.4, 2.49, 2.56, 2.71]}, "next_atom_beyond_those_A": 3.1, "Voronoi_volume_A3": 15.2}, "nearest_atom_to_that_site_now_A": 2.07, "over_the_lowest_form_eV": {"r²SCAN+rVV10": 0.0}}, {"form": "B", "emptiest_Ni_site_before_it_was_emptied": {"height_A": -1.95, "neighbours_A": {"Si": [2.23, 2.31, 2.34, 2.35, 2.54], "Ni": [2.49, 2.53]}, "next_atom_beyond_those_A": 3.09, "Voronoi_volume_A3": 15.8}, "nearest_atom_to_that_site_now_A": 2.03, "over_the_lowest_form_eV": {"r²SCAN+rVV10": 0.25}}, {"form": "C", "antisites": ["Si on Ni, 4.4 Å from the empty site"], "atoms_between_sites": ["Ni", "Si"], "element_of_the_empty_site": "Ni", "emptiest_Ni_site_before_it_was_emptied": {"height_A": -1.37, "neighbours_A": {"Si": [2.17, 2.17, 2.33], "Ni": [2.4, 2.49, 2.56, 2.71]}, "next_atom_beyond_those_A": 3.1, "Voronoi_volume_A3": 15.2}, "nearest_atom_to_that_site_now_A": 1.7, "host_atoms_well_off_their_sites": 2, "over_the_lowest_form_eV": {"r²SCAN+rVV10": 0.37}}, {"form": "D", "antisites": ["Si on Ni, 3.8 Å from the empty site"], "atoms_between_sites": ["Ni", "Si"], "element_of_the_empty_site": "Si", "emptiest_Si_site_before_it_was_emptied": {"height_A": -1.76, "neighbours_A": {"Ni": [2.21, 2.22, 2.32, 2.4, 2.46], "Si": [2.61]}, "next_atom_beyond_those_A": 2.97, "Voronoi_volume_A3": 16.0}, "nearest_atom_to_that_site_now_A": 1.73, "host_atoms_well_off_their_sites": 1, "over_the_lowest_form_eV": {"r²SCAN+rVV10": 0.37}}, {"form": "E", "emptiest_Ni_site_before_it_was_emptied": {"height_A": -1.92, "neighbours_A": {"Si": [2.23, 2.23, 2.25, 2.27], "Ni": [2.6, 2.61, 2.77]}, "next_atom_beyond_those_A": 3.18, "Voronoi_volume_A3": 16.3}, "nearest_atom_to_that_site_now_A": 1.92, "over_the_lowest_form_eV": {"r²SCAN+rVV10": 0.38}}, {"form": "F", "emptiest_Ni_site_before_it_was_emptied": {"height_A": -1.46, "neighbours_A": {"Si": [2.22, 2.28, 2.29, 2.3, 2.31], "Ni": [2.49, 2.54, 2.8]}, "next_atom_beyond_those_A": 3.32, "Voronoi_volume_A3": 13.8}, "nearest_atom_to_that_site_now_A": 1.8, "over_the_lowest_form_eV": {"r²SCAN+rVV10": 0.45}}, {"form": "G", "atoms_between_sites": ["Ni", "Si", "Si"], "element_of_the_empty_site": "Si", "emptiest_Si_site_before_it_was_emptied": {"height_A": -1.81, "neighbours_A": {"Ni": [2.25, 2.25, 2.3, 2.38], "Si": [2.59]}, "next_atom_beyond_those_A": 3.25, "Voronoi_volume_A3": 18.7}, "nearest_atom_to_that_site_now_A": 2.2, "host_atoms_well_off_their_sites": 3, "over_the_lowest_form_eV": {"r²SCAN+rVV10": 0.49}}, {"form": "H", "atoms_between_sites": ["Si", "Si"], "element_of_the_empty_site": "Si", "emptiest_Si_site_before_it_was_emptied": {"height_A": -1.81, "neighbours_A": {"Ni": [2.25, 2.25, 2.3, 2.38], "Si": [2.59]}, "next_atom_beyond_those_A": 3.25, "Voronoi_volume_A3": 18.7}, "nearest_atom_to_that_site_now_A": 2.17, "host_atoms_well_off_their_sites": 2, "over_the_lowest_form_eV": {"r²SCAN+rVV10": 0.52}}, {"form": "I", "antisites": ["Si on Ni, 3.4 Å from the empty site"], "atoms_between_sites": ["Ni"], "element_of_the_empty_site": "Ni", "emptiest_Ni_site_before_it_was_emptied": {"height_A": -1.37, "neighbours_A": {"Si": [2.17, 2.17, 2.33], "Ni": [2.4, 2.49, 2.56, 2.71]}, "next_atom_beyond_those_A": 3.1, "Voronoi_volume_A3": 15.2}, "nearest_atom_to_that_site_now_A": 2.01, "host_atoms_well_off_their_sites": 1, "over_the_lowest_form_eV": {"r²SCAN+rVV10": 0.53}}, {"form": "J", "antisites": ["Si on Ni, 2.2 Å from the empty site"], "atoms_between_sites": ["Ni", "Si"], "element_of_the_empty_site": "Si", "emptiest_Si_site_before_it_was_emptied": {"height_A": -1.81, "neighbours_A": {"Ni": [2.25, 2.25, 2.3, 2.38], "Si": [2.59]}, "next_atom_beyond_those_A": 3.25, "Voronoi_volume_A3": 18.7}, "nearest_atom_to_that_site_now_A": 1.66, "host_atoms_well_off_their_sites": 2, "over_the_lowest_form_eV": {"r²SCAN+rVV10": 0.63}}], "main_hops": [{"hop": 1, "between_forms": ["J", "H"], "atoms_that_move_A": [["Ni", 0.71]], "Ni_at_the_top": {"height_A": -1.54, "neighbours_A": {"Si": [2.24, 2.29, 2.37, 2.69], "Ni": [2.39, 2.63, 2.8]}, "next_atom_beyond_those_A": 3.14, "Voronoi_volume_A3": 16.1, "Bader_charge_e": -0.2}, "top": "Its higher end, as no barrier was found between the two.", "top_over_its_two_ends_eV": {"r²SCAN+rVV10": [0.0, 0.11]}, "top_over_the_lowest_form_eV": {"r²SCAN+rVV10": 0.63}}, {"hop": 2, "between_forms": ["H", "E"], "atoms_that_move_A": [["Si", 2.26], ["Si", 1.06]], "Si_at_the_top": {"height_A": -1.57, "neighbours_A": {"Ni": [2.29, 2.47, 2.6, 2.64, 2.67], "Si": [2.57, 2.65]}, "next_atom_beyond_those_A": 3.16, "Voronoi_volume_A3": 19.6, "Bader_charge_e": 0.19}, "top_over_its_two_ends_eV": {"r²SCAN+rVV10": [0.29, 0.43]}, "top_over_the_lowest_form_eV": {"r²SCAN+rVV10": 0.81}}, {"hop": 3, "between_forms": ["G", "I"], "atoms_that_move_A": [["Ni", 2.52], ["Si", 2.37]], "Ni_at_the_top": {"height_A": -1.59, "neighbours_A": {"Si": [2.16, 2.4, 2.43, 2.8], "Ni": [2.51, 2.63]}, "next_atom_beyond_those_A": 3.07, "Voronoi_volume_A3": 18.8, "Bader_charge_e": -0.21}, "top_over_its_two_ends_eV": {"r²SCAN+rVV10": [0.71, 0.67]}, "top_over_the_lowest_form_eV": {"r²SCAN+rVV10": 1.2}}, {"hop": 4, "between_forms": ["G", "J"], "atoms_that_move_A": [["Ni", 2.46]], "Ni_at_the_top": {"height_A": -1.08, "neighbours_A": {"Si": [2.22, 2.24, 2.25]}, "next_atom_beyond_those_A": 2.88, "Voronoi_volume_A3": 20.0, "Bader_charge_e": -0.36}, "top_over_its_two_ends_eV": {"r²SCAN+rVV10": [0.74, 0.6]}, "top_over_the_lowest_form_eV": {"r²SCAN+rVV10": 1.23}}], "lowest_route_along_[100]": {"hops_in_a_repeat": 7, "repeat_A": {"[100]": 5.1, "[00-1]": 5.56}, "highest_hop": 4, "migration_barrier_eV": {"r²SCAN+rVV10": 1.23, "rev-vdW-DF2": 1.22, "RPBE+D4": 1.21}}, "lowest_route_along_[00-1]": {"hops_in_a_repeat": 7, "repeat_A": {"[100]": 5.1, "[00-1]": 5.56}, "highest_hop": 4, "migration_barrier_eV": {"r²SCAN+rVV10": 1.23, "rev-vdW-DF2": 1.22, "RPBE+D4": 1.21}}}], "result": {"in the perfect crystal": {"migration_barrier_eV": {"r²SCAN+rVV10": 2.14, "rev-vdW-DF2": 1.91, "RPBE+D4": 1.91}}, "along [100]": {"migration_barrier_eV": {"r²SCAN+rVV10": 1.23, "rev-vdW-DF2": 1.22, "RPBE+D4": 1.21}}, "along [00-1]": {"migration_barrier_eV": {"r²SCAN+rVV10": 1.23, "rev-vdW-DF2": 1.22, "RPBE+D4": 1.21}}, "segregation_energy_eV_negative_if_bound": {"r²SCAN+rVV10": -1.46, "rev-vdW-DF2": -1.34, "RPBE+D4": -1.57}, "easiest_top_over_the_lowest_state_in_the_perfect_crystal_eV": {"r²SCAN+rVV10": -0.23, "rev-vdW-DF2": -0.13, "RPBE+D4": -0.36}, "easiest_direction_less_the_perfect_crystal_eV": {"r²SCAN+rVV10": -0.91, "rev-vdW-DF2": -0.69, "RPBE+D4": -0.71}, "agreement": "The methods agree on the sign. In r²SCAN+rVV10, rev-vdW-DF2 and RPBE+D4 the migration barrier is lower along the interface. They span 0.22 eV, or 24% of the largest.", "with_the_segregation_energy_counted": {"about": "That difference plus the segregation energy is the change in the activation energy of the flux that this defect carries, while it's dilute and in equilibrium with the perfect crystal. A strongly bound one soon fills its sites, and then gains less. Another defect may carry more.", "easiest_direction_less_the_perfect_crystal_eV": {"r²SCAN+rVV10": -2.37, "rev-vdW-DF2": -2.04, "RPBE+D4": -2.27}, "agreement": "The methods agree on the sign. In r²SCAN+rVV10, rev-vdW-DF2 and RPBE+D4 that flux has a lower activation energy along the interface. They span 0.33 eV, or 14% of the largest."}, "log10_rates": {"about": "The common logarithm of (kT/h) exp(−E/kT), per second, with that migration barrier as E. The prefactor is assumed, and entropies and correlation are left out, so it may be off by a few powers of ten. It's for a defect that is already there.", "at_100_C": {"easiest direction": {"r²SCAN+rVV10": -3.7, "rev-vdW-DF2": -3.6, "RPBE+D4": -3.5, "spread": 0.2}, "perfect crystal": {"r²SCAN+rVV10": -16.0, "rev-vdW-DF2": -12.9, "RPBE+D4": -12.9, "spread": 3.1}}, "at_400_C": {"easiest direction": {"r²SCAN+rVV10": 3.9, "rev-vdW-DF2": 4.0, "RPBE+D4": 4.1, "spread": 0.2}, "perfect crystal": {"r²SCAN+rVV10": -2.9, "rev-vdW-DF2": -1.2, "RPBE+D4": -1.2, "spread": 1.7}}}}, "structures": {"of": "the Ni vacancy, at the interface, relaxed in r²SCAN+rVV10", "cell_A": [[5.0979, 5.5565, 0.0], [-10.1958, 11.1131, 0.0], [0.3987, -1.5391, 21.9629]], "interface_at_z_A": 10.98, "symbols": "Si Si Si Si Si Si Si Si C C C C C C C C C C C C C C C C C C C C C C C C C C C C C C C C C C C C C C C C C C Ni Ni Ni Ni Ni Ni Ni Ni Si Si Si Si Si Si Si Si Si Si Si Si Si Si Si Si Si Si Si Si Si Si Si Si Si Si Si Si Si Si Si Si Si Si Si Si Si Si Si Si Si Si Si Si Si Si Si Si Si Si Si Si Si Si Si Si C C C C C C C C C C C C C C C C C C C C C C C C C C C C C C C C C C C C C C C C C C Si Ni Ni Ni Ni Ni Ni Ni Ni Ni Ni Ni Ni Ni Ni Ni Ni Ni Ni Ni Ni Ni Ni Ni Ni Ni Ni Ni Ni Ni Ni Ni Ni Ni Ni Ni Ni Ni Ni Ni Ni Ni Ni Ni Ni Ni Ni Ni Ni Ni Ni Ni Ni Ni Ni Ni Ni", "lowest_form_A": [[-0.2, 5.09, 19.54], [2.36, 3.11, 19.54], [-5.3, 5.1, 19.55], [-2.74, 3.09, 19.54], [-5.31, 10.66, 19.54], [-2.75, 8.65, 19.55], [-0.19, -0.46, 19.53], [-7.85, 8.66, 19.53], [-3.02, 2.6, 16.07], [1.75, 6.74, 16.07], [2.8, 5.77, 16.07], [2.48, 4.36, 16.07], [3.53, 3.39, 16.07], [-6.99, 13.09, 16.07], [-1.08, 11.06, 16.11], [-1.4, 9.65, 16.11], [-0.35, 8.68, 16.1], [-0.68, 7.27, 16.09], [0.38, 6.3, 16.08], [0.05, 4.89, 16.07], [1.11, 3.92, 16.07], [0.78, 2.51, 16.07], [1.83, 1.54, 16.07], [-8.69, 11.24, 16.07], [-4.24, 13.97, 16.08], [-4.56, 12.56, 16.1], [-3.51, 11.59, 16.11], [-3.83, 10.18, 16.11], [-2.78, 9.21, 16.11], [-3.1, 7.8, 16.1], [-2.05, 6.83, 16.1], [-2.38, 5.42, 16.09], [-1.32, 4.45, 16.08], [-1.65, 3.04, 16.07], [-0.59, 2.06, 16.07], [-0.92, 0.66, 16.06], [0.14, -0.32, 16.07], [-5.29, 14.94, 16.07], [-5.94, 12.12, 16.08], [-6.26, 10.71, 16.09], [-5.21, 9.74, 16.11], [-5.53, 8.33, 16.11], [-4.48, 7.36, 16.11], [-4.8, 5.95, 16.1], [-3.75, 4.98, 16.09], [1.02, 9.12, 16.08], [-7.63, 10.27, 16.08], [-7.96, 8.86, 16.09], [-6.9, 7.89, 16.1], [-2.13, 12.03, 16.11], [0.62, 7.2, 19.62], [3.17, 6.53, 19.61], [-4.48, 7.21, 19.62], [-1.93, 6.53, 19.61], [-4.48, 12.77, 19.61], [-1.94, 12.1, 19.61], [0.63, 1.66, 19.6], [-7.03, 12.1, 19.61], [-0.94, 7.79, 21.15], [1.62, 5.94, 21.15], [-6.04, 7.8, 21.15], [-3.48, 5.94, 21.14], [-6.03, 13.36, 21.15], [-3.49, 11.51, 21.15], [-0.93, 2.23, 21.15], [1.61, 0.41, 21.15], [-0.62, 6.55, 0.85], [1.93, 4.72, 0.86], [-5.73, 6.56, 0.84], [-3.16, 4.69, 0.85], [-5.73, 12.14, 0.84], [-3.18, 10.26, 0.84], [-0.61, 1.01, 0.86], [-8.28, 10.28, 0.85], [-1.36, 9.34, 2.51], [1.2, 7.47, 2.53], [-6.46, 9.37, 2.51], [-3.91, 7.46, 2.5], [-6.45, 14.91, 2.54], [-3.91, 13.05, 2.52], [-1.34, 3.78, 2.54], [1.2, 1.95, 2.55], [-0.63, 6.55, 4.19], [1.94, 4.72, 4.22], [-5.73, 6.56, 4.16], [-3.17, 4.69, 4.18], [-5.72, 12.15, 4.18], [-3.19, 10.23, 4.14], [-0.61, 1.01, 4.22], [-8.27, 10.3, 4.21], [-1.39, 9.31, 5.82], [1.21, 7.49, 5.86], [-6.43, 9.39, 5.8], [-3.94, 7.45, 5.83], [3.81, 3.79, 5.91], [-3.9, 13.08, 5.85], [-1.38, 3.78, 5.9], [1.21, 1.96, 5.91], [-0.63, 6.57, 7.47], [1.92, 4.69, 7.55], [-5.88, 6.48, 7.41], [-3.25, 4.8, 7.61], [-5.62, 12.12, 7.58], [-3.19, 10.19, 7.42], [-0.65, 1.05, 7.58], [-8.23, 10.29, 7.55], [-2.25, 10.72, 9.63], [1.09, 7.45, 9.21], [-6.4, 9.47, 9.22], [-4.08, 7.25, 9.16], [3.75, 3.92, 9.14], [-3.6, 12.92, 9.14], [-1.41, 3.98, 9.14], [1.24, 1.87, 9.12], [2.1, 8.05, 12.72], [0.73, 7.61, 12.73], [2.83, 5.67, 12.68], [1.46, 5.23, 12.69], [3.56, 3.29, 12.67], [2.18, 2.85, 12.68], [-1.05, 10.96, 12.78], [-2.43, 10.52, 12.78], [-0.32, 8.58, 12.76], [-1.7, 8.14, 12.77], [0.4, 6.2, 12.72], [-0.97, 5.76, 12.73], [1.13, 3.82, 12.68], [-0.24, 3.38, 12.7], [1.86, 1.44, 12.68], [0.48, 1.0, 12.68], [-4.21, 13.88, 12.7], [-5.58, 13.43, 12.69], [-3.48, 11.5, 12.76], [-4.86, 11.05, 12.73], [-2.75, 9.11, 12.78], [-4.13, 8.67, 12.77], [-2.02, 6.73, 12.76], [-3.4, 6.29, 12.76], [-1.3, 4.35, 12.72], [-2.67, 3.91, 12.73], [-0.57, 1.97, 12.68], [-1.94, 1.53, 12.69], [0.16, -0.41, 12.68], [3.88, 4.7, 12.68], [-5.91, 12.02, 12.7], [-7.28, 11.58, 12.69], [-5.18, 9.64, 12.75], [-6.56, 9.2, 12.73], [-4.45, 7.26, 12.77], [-5.83, 6.82, 12.77], [-3.72, 4.88, 12.75], [-0.0, 9.99, 12.76], [-7.61, 10.17, 12.7], [-8.98, 9.73, 12.68], [-6.88, 7.79, 12.75], [-3.16, 12.9, 12.74], [-1.12, 8.5, 9.41], [-1.82, 4.42, 21.16], [0.73, 3.76, 21.16], [-1.83, 9.98, 21.16], [-4.37, 3.76, 21.16], [-6.93, 9.99, 21.15], [-4.38, 9.33, 21.16], [3.28, 4.43, 21.16], [-9.47, 9.33, 21.16], [0.25, 8.75, 0.88], [-2.3, 2.51, 0.88], [-4.86, 8.76, 0.87], [-2.3, 8.06, 0.87], [-4.85, 14.33, 0.88], [-7.41, 8.08, 0.88], [0.25, 3.2, 0.89], [-7.4, 13.64, 0.88], [-2.22, 5.96, 2.52], [0.34, 5.29, 2.54], [-2.23, 11.53, 2.51], [-4.77, 5.28, 2.51], [-7.32, 11.55, 2.53], [-4.77, 10.87, 2.51], [2.89, 5.98, 2.54], [-9.86, 10.87, 2.54], [0.24, 8.74, 4.17], [-2.3, 2.51, 4.2], [-4.87, 8.74, 4.15], [-2.33, 8.05, 4.15], [-4.85, 14.34, 4.18], [-7.41, 8.09, 4.15], [0.25, 3.2, 4.22], [-7.4, 13.66, 4.22], [-2.25, 5.96, 5.83], [0.33, 5.28, 5.84], [-2.26, 11.52, 5.76], [-4.79, 5.26, 5.81], [-7.29, 11.58, 5.86], [-4.76, 10.88, 5.82], [2.89, 5.99, 5.89], [-9.85, 10.88, 5.89], [0.21, 8.77, 7.45], [-2.35, 2.59, 7.6], [-4.88, 8.67, 7.53], [-2.38, 8.04, 7.45], [-4.78, 14.29, 7.62], [-7.39, 8.16, 7.38], [0.23, 3.21, 7.55], [2.88, 2.52, 7.56], [-2.15, 6.18, 9.13], [0.35, 5.32, 9.04], [-6.39, 7.26, 9.51], [-5.09, 5.18, 9.03], [-7.22, 11.54, 9.06], [-4.54, 10.84, 9.09], [2.86, 6.0, 9.07], [0.39, -0.23, 9.07]], "top_of_the_easiest_route_A": [[-0.2, 5.09, 19.54], [2.36, 3.11, 19.54], [-5.3, 5.1, 19.55], [-2.74, 3.09, 19.54], [-5.31, 10.66, 19.54], [-2.75, 8.65, 19.55], [-0.19, -0.46, 19.53], [-7.85, 8.66, 19.53], [-3.02, 2.6, 16.07], [1.75, 6.74, 16.07], [2.8, 5.77, 16.07], [2.48, 4.36, 16.07], [3.53, 3.39, 16.07], [-6.99, 13.09, 16.07], [-1.08, 11.06, 16.11], [-1.4, 9.65, 16.11], [-0.35, 8.68, 16.1], [-0.68, 7.27, 16.09], [0.38, 6.3, 16.08], [0.05, 4.89, 16.07], [1.11, 3.92, 16.07], [0.78, 2.51, 16.07], [1.83, 1.54, 16.07], [-8.69, 11.24, 16.07], [-4.24, 13.97, 16.08], [-4.56, 12.56, 16.1], [-3.51, 11.59, 16.11], [-3.83, 10.18, 16.11], [-2.78, 9.21, 16.11], [-3.1, 7.8, 16.1], [-2.05, 6.83, 16.1], [-2.38, 5.42, 16.09], [-1.32, 4.45, 16.08], [-1.65, 3.04, 16.07], [-0.59, 2.06, 16.07], [-0.92, 0.66, 16.06], [0.14, -0.32, 16.07], [-5.29, 14.94, 16.07], [-5.94, 12.12, 16.08], [-6.26, 10.71, 16.09], [-5.21, 9.74, 16.11], [-5.53, 8.33, 16.11], [-4.48, 7.36, 16.11], [-4.8, 5.95, 16.1], [-3.75, 4.98, 16.09], [1.02, 9.12, 16.08], [-7.63, 10.27, 16.08], [-7.96, 8.86, 16.09], [-6.9, 7.89, 16.1], [-2.13, 12.03, 16.11], [0.62, 7.2, 19.62], [3.17, 6.53, 19.61], [-4.48, 7.21, 19.62], [-1.93, 6.53, 19.61], [-4.48, 12.77, 19.61], [-1.94, 12.1, 19.61], [0.63, 1.66, 19.6], [-7.03, 12.1, 19.61], [-0.94, 7.79, 21.15], [1.62, 5.94, 21.15], [-6.04, 7.8, 21.15], [-3.49, 5.94, 21.14], [-6.03, 13.36, 21.15], [-3.49, 11.51, 21.15], [-0.93, 2.23, 21.15], [1.61, 0.4, 21.15], [-0.62, 6.56, 0.85], [1.93, 4.71, 0.85], [-5.72, 6.56, 0.84], [-3.17, 4.69, 0.84], [-5.72, 12.12, 0.84], [-3.18, 10.25, 0.84], [-0.61, 1.01, 0.85], [-8.27, 10.26, 0.85], [-1.35, 9.33, 2.52], [1.2, 7.48, 2.52], [-6.45, 9.36, 2.52], [-3.91, 7.46, 2.51], [-6.44, 14.9, 2.53], [-3.91, 13.03, 2.53], [-1.35, 3.79, 2.53], [1.2, 1.92, 2.54], [-0.64, 6.58, 4.17], [1.94, 4.7, 4.18], [-5.71, 6.55, 4.17], [-3.16, 4.7, 4.19], [-5.73, 12.1, 4.21], [-3.19, 10.23, 4.16], [-0.6, 1.0, 4.2], [-8.26, 10.29, 4.21], [-1.36, 9.29, 5.84], [1.23, 7.5, 5.85], [-6.44, 9.37, 5.81], [-3.93, 7.47, 5.88], [3.77, 3.78, 5.84], [-3.87, 13.02, 5.84], [-1.36, 3.76, 5.9], [1.2, 1.92, 5.9], [-0.56, 6.53, 7.49], [1.9, 4.69, 7.36], [-5.88, 6.51, 7.41], [-3.23, 4.8, 7.65], [-5.72, 12.17, 7.54], [-3.12, 10.18, 7.46], [-0.6, 1.03, 7.57], [-8.32, 10.38, 7.67], [-2.24, 10.88, 9.6], [1.14, 7.38, 9.19], [-6.39, 9.62, 9.19], [-4.0, 7.21, 9.15], [4.89, 4.63, 9.21], [-3.56, 13.14, 9.29], [-1.34, 3.98, 9.11], [2.48, 3.67, 9.47], [2.1, 8.06, 12.73], [0.73, 7.61, 12.74], [2.83, 5.68, 12.72], [1.45, 5.23, 12.73], [3.56, 3.3, 12.72], [2.18, 2.85, 12.72], [-1.05, 10.97, 12.77], [-2.43, 10.52, 12.77], [-0.33, 8.58, 12.76], [-1.7, 8.14, 12.76], [0.4, 6.2, 12.74], [-0.97, 5.76, 12.74], [1.13, 3.82, 12.73], [-0.24, 3.38, 12.72], [1.86, 1.44, 12.7], [0.48, 1.0, 12.7], [-4.21, 13.88, 12.72], [-5.58, 13.44, 12.71], [-3.48, 11.5, 12.75], [-4.86, 11.05, 12.72], [-2.75, 9.11, 12.77], [-4.13, 8.67, 12.75], [-2.02, 6.73, 12.75], [-3.4, 6.29, 12.76], [-1.3, 4.35, 12.73], [-2.67, 3.91, 12.73], [-0.57, 1.97, 12.71], [-1.94, 1.53, 12.71], [0.16, -0.41, 12.7], [3.88, 4.7, 12.72], [-5.91, 12.03, 12.7], [-7.28, 11.59, 12.68], [-5.18, 9.64, 12.73], [-6.55, 9.2, 12.72], [-4.45, 7.26, 12.76], [-5.82, 6.82, 12.76], [-3.72, 4.88, 12.75], [-0.0, 9.99, 12.76], [-7.61, 10.17, 12.67], [-8.98, 9.73, 12.69], [-6.88, 7.79, 12.74], [-3.16, 12.91, 12.74], [-1.03, 8.54, 9.41], [-1.82, 4.42, 21.16], [0.73, 3.76, 21.16], [-1.83, 9.98, 21.16], [-4.37, 3.76, 21.15], [-6.92, 9.98, 21.15], [-4.38, 9.32, 21.15], [3.29, 4.42, 21.16], [-9.47, 9.33, 21.15], [0.25, 8.75, 0.87], [-2.3, 2.51, 0.88], [-4.86, 8.75, 0.87], [-2.3, 8.06, 0.87], [-4.85, 14.31, 0.88], [-7.4, 8.07, 0.89], [0.25, 3.2, 0.89], [-7.4, 13.63, 0.88], [-2.22, 5.96, 2.51], [0.34, 5.29, 2.53], [-2.22, 11.52, 2.52], [-4.76, 5.28, 2.51], [-7.31, 11.53, 2.52], [-4.77, 10.85, 2.52], [2.89, 5.97, 2.52], [-9.85, 10.85, 2.52], [0.25, 8.75, 4.17], [-2.29, 2.52, 4.18], [-4.86, 8.73, 4.17], [-2.33, 8.05, 4.16], [-4.84, 14.31, 4.18], [-7.4, 8.07, 4.15], [0.25, 3.19, 4.2], [-7.4, 13.63, 4.18], [-2.23, 5.95, 5.87], [0.31, 5.3, 5.78], [-2.23, 11.49, 5.76], [-4.77, 5.26, 5.83], [-7.31, 11.54, 5.92], [-4.76, 10.84, 5.88], [2.9, 6.01, 5.83], [-9.86, 10.87, 5.88], [0.25, 8.75, 7.46], [-2.3, 2.56, 7.65], [-4.88, 8.71, 7.59], [-2.33, 8.02, 7.5], [-4.81, 14.33, 7.36], [-7.4, 8.19, 7.41], [0.21, 3.16, 7.51], [2.76, 2.54, 7.45], [-2.04, 6.15, 9.14], [0.51, 5.18, 9.11], [-6.27, 7.37, 9.47], [-5.1, 5.18, 9.04], [-8.29, 10.52, 9.9], [-4.54, 10.97, 9.04], [2.92, 5.9, 9.0], [-0.68, -3.19, 9.44]]}, "notes_on_the_results": {"doubts": ["For the Ni vacancy, at the interface: in this narrow cell it can travel through its periodic image, by a closed row of displaced atoms or by leaving a part of itself behind, which is no lone defect's route. Such forms, and the hops whose proposed paths do so, were set aside. "]}, "run_times": ["r²SCAN+rVV10 stresses of the perfect crystal, for its lattice, in the DFT code (8 atoms): 113 s on 16 vCPUs (AMD EPYC).", "search for forms and paths on the learned potential PET-MAD, 2 runs (213 atoms): 3,915 to 26,448 s each on 16 vCPUs (AMD EPYC).", "r²SCAN+rVV10 relaxations of forms, paths and saddles in the DFT code, 68 runs (95 to 213 atoms): 53 to 6,116 s each on 8 vCPUs (AMD EPYC, AMD EPYC 9755, Intel Xeon).", "search for forms and paths on the learned potential PET-MAD, 21 runs (95 to 213 atoms): 3 to 3,610 s each on 8 vCPUs (AMD EPYC, Intel Xeon).", "r²SCAN+rVV10 single point, with a search for lower electronic states, in the DFT code, 14 runs (213 to 214 atoms): 41 to 54 s each on one H100.", "rev-vdW-DF2 stresses of the perfect crystal, for its lattice, in the DFT code (8 atoms): 86 s on 16 vCPUs (AMD EPYC).", "rev-vdW-DF2 single point, with a search for lower electronic states, in the DFT code, 3 runs (213 atoms): 22 to 26 s each on one H100.", "RPBE+D4 stresses of the perfect crystal, for its lattice, in the DFT code (8 atoms): 76 s on 16 vCPUs (AMD EPYC).", "RPBE+D4 single point, with a search for lower electronic states, in the DFT code, 3 runs (213 atoms): 22 to 36 s each on one H100.", "rev-vdW-DF2 single point, with a search for lower electronic states, in the DFT code (214 atoms): 29 s on one H200.", "RPBE+D4 single point, with a search for lower electronic states, in the DFT code (214 atoms): 21 s on one H200.", "r²SCAN+rVV10 single point, with a search for lower electronic states, in the DFT code, 10 runs (95 to 96 atoms): 422 to 651 s each on 8 vCPUs (AMD EPYC, Intel Xeon).", "rev-vdW-DF2 single point, with a search for lower electronic states, in the DFT code, 3 runs (95 to 96 atoms): 246 to 319 s each on 8 vCPUs (AMD EPYC, Intel Xeon).", "RPBE+D4 single point, with a search for lower electronic states, in the DFT code, 3 runs (95 to 96 atoms): 220 to 301 s each on 8 vCPUs (AMD EPYC)."]}